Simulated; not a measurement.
{"material": "amorphous SiO₂/largely crystalline HfO₂ with an oxide layer of 75% Te and 25% La", "family": "dipole layers between amorphous silica and largely crystalline hafnia", "design": {"dopant": "Te", "codopant": "La", "share": 25}, "added_cations_1e14_per_cm2": {"La": 1.81, "Te": 5.44}, "method": "Learned potentials made this structure. NEP89 quenched the two films, and PET-MAD relaxed them, and then, with every mass set to 25 u, melted the middle of the stack at 5000 K, held it at 3200 K for 4.5 ps, cooled it to 1400 K in 9 ps and then to 100 K, and relaxed it. r²SCAN at 500 eV (PAW, Γ point, dipole correction) then relaxed it for up to 12 steps, towards 0.12 eV/Å. Atoms tagged 0 stayed where the potentials put them, and those tagged 2 moved as one body. The undoped stacks' and crystalline oxides' values were calculated beforehand in the DFT code, with the same PAW files. A threshold shift is the vacuum step of a blank, which is the same stack with a layer of HfO₂, less this stack's.", "check_against_measurements": "This method missed its check: for six elements, differences between mean shifts were 0.32 V off, where 0.25 was allowed and predicting no change gives 0.44. That supports a large change's direction, and not its size. The other quantities are unchecked. No measured shift was compared for Te.", "limits": "There is no silicon channel, gate metal or fixed charge, and the layer was put at the interface by hand. The potentials have no explicit long-range electrostatics. PET-MAD's energies favour large dipoles more than r²SCAN's do, so it probably exaggerates differences between layers. The slab's free faces can set its gap. The melt's height is fixed by an assumed volume for each oxide, which the added thickness mostly repeats.", "note": "This is one small glass. Its step scatters from glass to glass by 0.6 to 1.2 V, depending on the layer, so only the mean of many is a prediction. A state's shares are as the DFT code divides it among the atoms, and another division would give other shares.", "zero_of_the_shifts": "The blank only adds HfO₂ to HfO₂, which should shift nothing, yet its vacuum step lies 0.26 ± 0.05 V from that of the stack with no layer, for an unknown cause. So the zero of these shifts is unsure by about that much, and those from the blank were mostly more negative than the measured ones.", "threshold_shift_of_all_cells_V": {"mean": -0.716, "standard_error": 0.081, "cells": 128, "mean_from_the_stack_with_no_layer": -0.451}, "r2SCAN": {"vacuum_step_hafnia_less_silica_eV": -0.236, "slab_gap_eV": 3.221, "highest_filled_state_shares": {"O": 0.95, "Si": 0.0, "Hf": 0.05, "Te": 0.0, "La": 0.0}, "lowest_empty_state_shares": {"O": 0.45, "Si": 0.01, "Hf": 0.04, "Te": 0.49, "La": 0.01}, "threshold_shift_V": -0.74, "largest_force_left_eV_per_angstrom": 0.297, "dopants": {"La": {"effective_coordination_number": 6.79, "oxygen_bond_angstrom": 2.456, "share_of_its_oxygens_on_Si": 0.27, "share_of_its_oxygens_on_Hf": 0.64}, "Te": {"effective_coordination_number": 3.19, "oxygen_bond_angstrom": 1.909, "share_of_its_oxygens_on_Si": 0.39, "share_of_its_oxygens_on_Hf": 0.5}}, "Si_O_Si_bridges": 43, "oxygens_on_one_Si": 10, "O_O_bonds": 0}, "structure_from_the_learned_potentials": {"cell_angstrom": [10.5, 10.5, 30.0], "elements": "O O O O O O Si O Si Si Si O O O O O Si Si Si O O O O O O Si Si Si O O O Si O O O O Si O O O O Si O O O O Si Si O O Si Si O O Si O O O O O Si Si Si Si O O O Si O O O Si O O Hf O O Hf O Hf O O O Hf O Hf O O O O Hf O Hf Hf Hf Hf O O O O O O Hf O O O Hf O Hf O O O O Hf O O Hf Hf O O O Hf O O Hf O Hf O O O Hf Hf O O O Hf Hf O O O O Hf O O Te O O Te O La O O O O O La O O O O O O Te Te Te O Te", "tags": "10111001101101000101001001100010000101111001000010001111001111100101010121112212222122111221211121121122211112112222121221122112211122122111222111111111111111111111111", "positions_angstrom": [[8.222, 2.605, 9.97], [5.072, 6.774, 6.512], [4.646, 7.274, 10.018], [4.701, 5.476, 13.556], [0.495, 7.792, 11.836], [7.881, 7.636, 6.175], [1.552, 8.604, 6.518], [7.278, 8.02, 10.818], [4.539, 5.623, 9.696], [4.148, 9.952, 6.35], [7.698, 9.568, 11.181], [1.33, 4.914, 11.894], [2.979, 3.093, 6.42], [2.63, 2.245, 12.177], [3.766, 5.393, 8.242], [9.77, 1.144, 8.607], [4.413, 2.364, 6.651], [5.369, 9.657, 13.29], [8.202, 1.289, 9.011], [3.868, 4.692, 10.806], [1.189, 4.68, 8.001], [5.832, 3.13, 6.343], [1.503, 10.289, 12.143], [2.469, 7.542, 7.382], [9.342, 5.638, 5.454], [1.5, 6.536, 11.482], [2.916, 0.621, 11.897], [9.357, 4.074, 5.901], [6.7, 7.83, 8.367], [0.802, 9.751, 7.381], [1.317, 6.467, 9.851], [0.252, 5.694, 8.862], [4.373, 0.968, 5.803], [9.897, 6.681, 7.862], [2.63, 5.498, 5.919], [6.221, 5.57, 9.684], [3.447, 0.871, 8.804], [8.314, 2.022, 14.139], [0.554, 9.717, 9.87], [6.933, 4.17, 13.215], [9.727, 4.853, 9.799], [7.42, 2.819, 6.623], [1.883, 1.278, 8.621], [5.782, 3.779, 15.462], [0.444, 3.66, 5.813], [4.423, 2.023, 8.239], [1.805, 4.212, 6.544], [0.62, 0.262, 8.62], [6.604, 10.043, 12.272], [3.784, 10.035, 7.943], [9.432, 7.019, 6.322], [6.34, 7.835, 6.789], [4.042, 0.066, 12.906], [0.341, 2.614, 10.674], [6.292, 7.228, 9.792], [2.827, 6.952, 12.292], [8.34, 2.939, 5.215], [7.462, 1.465, 7.556], [4.964, 8.092, 13.098], [3.563, 0.555, 10.394], [5.99, 4.881, 14.323], [9.458, 3.461, 10.61], [3.943, 6.901, 13.465], [3.541, 6.37, 6.967], [8.438, 3.956, 7.299], [7.629, 0.012, 9.84], [2.795, 9.296, 5.645], [8.425, 3.639, 13.566], [5.598, 9.187, 6.225], [9.241, 9.695, 11.788], [0.24, 7.899, 5.778], [0.324, 9.368, 11.425], [7.639, 3.267, 22.767], [6.722, 6.207, 14.997], [2.043, 6.721, 20.66], [3.485, 3.571, 19.04], [7.638, 10.268, 22.768], [3.8, 1.513, 23.264], [4.348, 0.376, 16.64], [1.135, 6.762, 24.359], [7.683, 1.515, 24.724], [10.167, 6.764, 22.966], [10.166, 3.264, 22.968], [2.402, 3.241, 20.665], [2.43, 5.013, 24.736], [1.135, 3.262, 24.36], [6.709, 1.465, 16.949], [3.421, 6.75, 19.243], [8.886, 1.429, 21.023], [7.682, 5.015, 24.722], [6.39, 3.262, 24.354], [6.048, 9.841, 18.759], [9.052, 5.014, 23.252], [4.854, 5.113, 19.47], [9.923, 5.252, 19.201], [9.866, 1.349, 19.26], [10.489, 1.513, 24.78], [8.932, 3.227, 19.067], [7.221, 8.106, 16.91], [5.243, 1.512, 24.785], [4.641, 5.513, 17.242], [6.357, 1.58, 20.628], [1.136, 10.262, 24.36], [10.488, 5.014, 24.782], [2.389, 6.766, 22.778], [3.526, 5.046, 21.164], [4.806, 8.434, 19.494], [6.25, 4.983, 20.982], [7.358, 3.283, 20.548], [10.165, 10.262, 22.969], [8.565, 5.619, 17.253], [1.02, 1.78, 20.304], [4.913, 10.263, 22.972], [6.389, 6.762, 24.353], [2.43, 1.516, 24.737], [5.242, 8.512, 24.785], [7.243, 10.324, 20.574], [9.053, 1.513, 23.252], [8.75, 8.587, 21.184], [2.388, 3.267, 22.777], [7.64, 6.767, 22.767], [7.356, 6.798, 20.719], [4.013, 8.325, 17.239], [2.43, 8.515, 24.734], [3.802, 8.512, 23.263], [8.75, 6.959, 19.293], [10.014, 8.564, 19.624], [5.242, 5.013, 24.785], [7.682, 8.514, 24.722], [3.254, 7.11, 14.947], [2.124, 10.353, 20.669], [6.429, 10.06, 16.691], [10.488, 8.512, 24.782], [4.913, 3.263, 22.972], [0.991, 8.546, 21.002], [6.39, 10.262, 24.354], [9.053, 8.513, 23.252], [8.385, 10.026, 15.642], [0.691, 10.181, 19.031], [3.503, 8.618, 21.094], [4.914, 6.762, 22.971], [3.8, 5.012, 23.264], [2.388, 10.269, 22.778], [1.022, 4.862, 20.462], [9.527, 0.806, 15.033], [9.171, 3.748, 12.165], [9.747, 1.71, 16.72], [3.074, 6.362, 16.759], [8.808, 5.046, 20.989], [4.522, 2.734, 17.104], [2.705, 4.454, 15.939], [9.055, 4.378, 14.827], [5.812, 9.871, 14.791], [8.681, 10.198, 19.081], [0.69, 6.939, 19.03], [7.864, 3.412, 16.806], [5.972, 6.811, 19.22], [6.208, 8.579, 20.994], [6.25, 3.746, 18.749], [3.38, 1.464, 21.165], [2.141, 1.939, 16.848], [0.485, 4.212, 17.65], [2.873, 9.895, 17.15], [2.141, 3.515, 10.772], [1.13, 3.352, 16.12], [3.299, 10.08, 18.99], [8.235, 6.915, 15.929]]}, "structure_after_r2SCAN": {"cell_angstrom": [10.5, 10.5, 30.0], "elements": "O O O O O O Si O Si Si Si O O O O O Si Si Si O O O O O O Si Si Si O O O Si O O O O Si O O O O Si O O O O Si Si O O Si Si O O Si O O O O O Si Si Si Si O O O Si O O O Si O O Hf O O Hf O Hf O O O Hf O Hf O O O O Hf O Hf Hf Hf Hf O O O O O O Hf O O O Hf O Hf O O O O Hf O O Hf Hf O O O Hf O O Hf O Hf O O O Hf Hf O O O Hf Hf O O O O Hf O O Te O O Te O La O O O O O La O O O O O O Te Te Te O Te", "tags": "10111001101101000101001001100010000101111001000010001111001111100101010121112212222122111221211121121122211112112222121221122112211122122111222111111111111111111111111", "positions_angstrom": [[8.183, 2.603, 9.96], [5.072, 6.774, 6.512], [4.595, 7.315, 9.967], [4.34, 5.858, 13.559], [0.348, 7.888, 11.829], [7.881, 7.636, 6.175], [1.552, 8.604, 6.518], [7.198, 8.077, 10.837], [4.488, 5.652, 9.719], [4.148, 9.952, 6.35], [7.625, 9.637, 11.148], [1.295, 5.12, 11.993], [2.979, 3.093, 6.42], [2.57, 2.387, 12.112], [3.766, 5.393, 8.242], [9.77, 1.144, 8.607], [4.413, 2.364, 6.651], [5.306, 9.961, 13.234], [8.202, 1.289, 9.011], [3.772, 4.73, 10.81], [1.189, 4.68, 8.001], [5.832, 3.13, 6.343], [1.404, 10.422, 12.127], [2.469, 7.542, 7.382], [9.342, 5.638, 5.454], [1.42, 6.704, 11.463], [2.815, 0.758, 11.867], [9.357, 4.074, 5.901], [6.7, 7.83, 8.367], [0.802, 9.751, 7.381], [1.263, 6.521, 9.843], [0.252, 5.694, 8.862], [4.373, 0.968, 5.803], [9.897, 6.681, 7.862], [2.63, 5.498, 5.919], [6.17, 5.598, 9.746], [3.447, 0.871, 8.804], [8.085, 2.402, 14.126], [0.529, 9.732, 9.868], [6.525, 4.443, 13.349], [9.724, 4.847, 9.767], [7.42, 2.819, 6.623], [1.883, 1.278, 8.621], [5.112, 4.122, 15.519], [0.444, 3.66, 5.813], [4.423, 2.023, 8.239], [1.805, 4.212, 6.544], [0.62, 0.262, 8.62], [6.505, 10.228, 12.143], [3.784, 10.035, 7.943], [9.432, 7.019, 6.322], [6.34, 7.835, 6.789], [3.927, 0.277, 12.905], [0.169, 2.736, 11.012], [6.244, 7.259, 9.799], [2.775, 7.309, 12.078], [8.34, 2.939, 5.215], [7.462, 1.465, 7.556], [4.927, 8.377, 13.131], [3.516, 0.59, 10.395], [5.509, 5.158, 14.391], [9.303, 3.554, 10.672], [3.725, 7.333, 13.389], [3.541, 6.37, 6.967], [8.438, 3.956, 7.299], [7.598, -0.003, 9.76], [2.795, 9.296, 5.645], [8.085, 4.007, 13.532], [5.598, 9.187, 6.225], [9.154, 9.799, 11.761], [0.24, 7.899, 5.778], [0.236, 9.472, 11.43], [6.934, 4.222, 22.535], [6.364, 6.288, 15.278], [1.396, 7.671, 20.444], [2.916, 4.45, 18.899], [6.933, 11.223, 22.535], [3.095, 2.468, 23.032], [4.022, 1.016, 16.231], [0.43, 7.717, 24.127], [6.977, 2.47, 24.492], [9.462, 7.719, 22.733], [9.461, 4.219, 22.735], [1.708, 4.186, 20.447], [1.724, 5.968, 24.503], [0.43, 4.217, 24.128], [6.464, 2.141, 16.887], [2.792, 7.645, 19.035], [8.161, 2.379, 20.808], [6.977, 5.97, 24.49], [5.684, 4.217, 24.122], [5.444, 10.671, 18.514], [8.347, 5.968, 23.02], [4.22, 6.032, 19.268], [9.336, 6.156, 19.011], [9.235, 2.249, 19.059], [9.784, 2.468, 24.548], [8.337, 4.169, 18.879], [6.714, 8.649, 16.736], [4.537, 2.467, 24.553], [4.06, 6.354, 17.091], [5.669, 2.503, 20.218], [0.43, 11.217, 24.128], [9.783, 5.969, 24.549], [1.683, 7.721, 22.546], [2.862, 5.989, 20.944], [4.146, 9.323, 19.271], [5.604, 5.897, 20.767], [6.741, 4.199, 20.336], [9.46, 11.217, 22.736], [8.526, 6.45, 16.948], [0.342, 2.688, 20.15], [4.208, 11.218, 22.74], [5.684, 7.717, 24.121], [1.724, 2.471, 24.504], [4.537, 9.467, 24.553], [6.585, 11.244, 20.36], [8.347, 2.468, 23.02], [8.071, 9.508, 20.938], [1.682, 4.222, 22.544], [6.934, 7.722, 22.535], [6.718, 7.72, 20.485], [3.415, 9.112, 17.03], [1.725, 9.47, 24.502], [3.096, 9.467, 23.03], [8.116, 7.838, 19.053], [9.375, 9.47, 19.398], [4.537, 5.968, 24.553], [6.976, 9.469, 24.489], [2.875, 7.744, 14.719], [1.492, 11.285, 20.398], [6.173, 10.746, 16.599], [9.783, 9.466, 24.55], [4.208, 4.218, 22.74], [0.318, 9.492, 20.782], [5.684, 11.216, 24.122], [8.348, 9.468, 23.019], [8.267, 10.589, 15.856], [0.055, 11.102, 18.818], [2.816, 9.569, 20.831], [4.208, 7.717, 22.738], [3.095, 5.967, 23.031], [1.682, 11.224, 22.546], [0.37, 5.825, 20.33], [9.315, 1.437, 15.232], [8.709, 4.097, 12.055], [9.283, 2.51, 16.8], [2.503, 7.127, 16.541], [8.156, 5.979, 20.777], [4.203, 3.138, 17.446], [2.165, 5.278, 15.746], [8.773, 4.84, 14.688], [5.824, 10.357, 14.662], [8.03, 11.091, 18.87], [0.077, 7.856, 18.819], [7.374, 4.249, 16.657], [5.338, 7.735, 19.012], [5.522, 9.513, 20.778], [5.723, 4.696, 18.525], [2.716, 2.401, 20.918], [1.818, 2.649, 16.764], [0.182, 4.859, 17.748], [2.437, 10.744, 16.791], [1.964, 3.682, 10.838], [0.744, 4.087, 16.141], [2.724, 11.056, 18.654], [7.733, 7.572, 15.665]]}, "run_times": ["melt and quench of 2 cells with the learned potential PET-MAD, 64 runs (167 atoms): 2,096 to 5,328 s each on 4 vCPUs (AMD EPYC, Intel Xeon).", "r²SCAN relaxation, 128 runs (167 atoms): 142 to 1,165 s each on 16 vCPUs (AMD EPYC, Intel Xeon).", "HSE06 single point, 4 runs (167 atoms): 651 to 1,505 s each on 16 vCPUs (AMD EPYC, Intel Xeon)."]}